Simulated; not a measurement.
{"material": "amorphous SiO₂/largely crystalline HfO₂ with an oxide layer of 75% Na and 25% In", "family": "dipole layers between amorphous silica and largely crystalline hafnia", "design": {"dopant": "In", "codopant": "Na", "share": 75}, "added_cations_1e14_per_cm2": {"In": 1.81, "Na": 5.44}, "method": "Learned potentials made this structure. NEP89 quenched the two films, and PET-MAD relaxed them, and then, with every mass set to 25 u, melted the middle of the stack at 5000 K, held it at 3200 K for 4.5 ps, cooled it to 1400 K in 9 ps and then to 100 K, and relaxed it. r²SCAN at 500 eV (PAW, Γ point, dipole correction) then relaxed it for up to 12 steps, towards 0.12 eV/Å. Atoms tagged 0 stayed where the potentials put them, and those tagged 2 moved as one body. The undoped stacks' and crystalline oxides' values were calculated beforehand in the DFT code, with the same PAW files. A threshold shift is the vacuum step of a blank, which is the same stack with a layer of HfO₂, less this stack's.", "check_against_measurements": "This method missed its check: for six elements, differences between mean shifts were 0.32 V off, where 0.25 was allowed and predicting no change gives 0.44. That supports a large change's direction, and not its size. The other quantities are unchecked. No measured shift was compared for In. No measured shift was compared for Na.", "limits": "There is no silicon channel, gate metal or fixed charge, and the layer was put at the interface by hand. The potentials have no explicit long-range electrostatics. PET-MAD's energies favour large dipoles more than r²SCAN's do, so it probably exaggerates differences between layers. The slab's free faces can set its gap. The melt's height is fixed by an assumed volume for each oxide, which the added thickness mostly repeats.", "note": "This is one small glass. Its step scatters from glass to glass by 0.6 to 1.2 V, depending on the layer, so only the mean of many is a prediction. A state's shares are as the DFT code divides it among the atoms, and another division would give other shares.", "zero_of_the_shifts": "The blank only adds HfO₂ to HfO₂, which should shift nothing, yet its vacuum step lies 0.26 ± 0.05 V from that of the stack with no layer, for an unknown cause. So the zero of these shifts is unsure by about that much, and those from the blank were mostly more negative than the measured ones.", "threshold_shift_of_all_cells_V": {"mean": -1.382, "standard_error": 0.087, "cells": 126, "mean_from_the_stack_with_no_layer": -1.115}, "r2SCAN": {"vacuum_step_hafnia_less_silica_eV": -1.218, "slab_gap_eV": 3.691, "highest_filled_state_shares": {"O": 0.93, "Si": 0.05, "Hf": 0.0, "Na": 0.02, "In": 0.0}, "lowest_empty_state_shares": {"O": 0.43, "Si": 0.0, "Hf": 0.57, "Na": 0.0, "In": 0.0}, "threshold_shift_V": -0.353, "largest_force_left_eV_per_angstrom": 0.111, "dopants": {"In": {"effective_coordination_number": 4.31, "oxygen_bond_angstrom": 2.105, "share_of_its_oxygens_on_Si": 0.89, "share_of_its_oxygens_on_Hf": 0.33}, "Na": {"effective_coordination_number": 4.16, "oxygen_bond_angstrom": 2.375, "share_of_its_oxygens_on_Si": 0.55, "share_of_its_oxygens_on_Hf": 0.64}}, "Si_O_Si_bridges": 41, "oxygens_on_one_Si": 14, "O_O_bonds": 0}, "structure_from_the_learned_potentials": {"cell_angstrom": [10.5, 10.5, 28.0], "elements": "O Si Si O O Si Si O O Si O O O O O O Si Si O O O O O Si O O O O O Si O O Si Si Si O O O O O Si O Si O O Si O Si O O O O O O Si Si Si O Si O Si O O O O O Si Si Si O O O O O O O Hf O O Hf Hf O Hf O Hf O O Hf O O O Hf O O Hf O Hf O O Hf O O O O Hf O O O Hf Hf O O O Hf O Hf O Hf O O O Hf O Hf O Hf O O O Hf O O Hf O O Hf O Hf O O O Hf O O Na Na Na Na O O In Na O Na In O O O", "tags": "01110110100100100000110011110000010110001101001101000110001101001101100012212112121121211212222111121122221221122221211121122112121112212211212211111111111111", "positions_angstrom": [[3.617, 1.126, 7.235], [10.345, 0.499, 11.475], [6.587, 10.143, 11.039], [7.407, 0.364, 9.785], [2.63, 7.328, 5.408], [7.832, 7.456, 12.064], [7.023, 3.702, 14.643], [6.095, 4.151, 5.645], [6.614, 6.77, 12.925], [1.507, 3.139, 6.031], [9.418, 0.23, 5.862], [2.065, 8.295, 9.928], [2.141, 4.634, 5.792], [0.182, 6.115, 5.854], [6.134, 2.914, 9.988], [10.441, 2.784, 5.698], [6.279, 2.517, 5.835], [1.749, 6.162, 6.184], [7.219, 9.412, 6.713], [8.988, 1.961, 7.785], [1.388, 0.897, 11.784], [9.129, 7.268, 13.048], [2.459, 2.173, 5.134], [8.832, 9.543, 6.814], [3.623, 2.234, 12.313], [4.91, 6.89, 11.103], [8.023, 6.762, 10.633], [1.192, 8.082, 12.605], [9.32, 8.074, 6.418], [2.61, 7.685, 8.504], [4.846, 8.746, 6.175], [6.202, 2.205, 7.434], [6.778, 5.261, 6.635], [4.971, 6.648, 12.713], [9.443, 6.507, 6.79], [9.85, 1.339, 10.124], [1.567, 3.547, 11.587], [1.699, 2.822, 7.626], [9.465, 6.393, 8.421], [7.808, 2.2, 5.383], [0.828, 8.171, 11.008], [5.151, 9.402, 10.654], [3.26, 8.761, 5.951], [0.125, 6.776, 10.66], [5.09, 1.649, 5.119], [9.194, 1.832, 6.16], [2.7, 1.834, 9.771], [0.171, 7.336, 13.668], [9.324, 9.931, 8.313], [9.317, 4.481, 10.316], [3.969, 6.852, 8.817], [2.619, 8.9, 7.429], [6.53, 4.688, 8.135], [9.422, 0.957, 12.673], [2.341, 2.127, 11.355], [3.077, 2.262, 8.262], [6.088, 8.315, 7.081], [6.265, 6.781, 6.591], [9.334, 6.0, 9.994], [4.122, 5.292, 12.985], [3.602, 1.123, 5.604], [6.641, 3.794, 13.06], [8.343, 5.433, 6.291], [1.749, 6.509, 7.792], [7.503, 9.013, 11.767], [10.347, 9.458, 10.952], [5.746, 3.326, 8.512], [8.793, 0.802, 9.011], [4.958, 7.887, 9.865], [5.972, 8.356, 8.714], [3.092, 10.142, 5.101], [4.138, 3.494, 8.362], [2.187, 3.382, 14.691], [0.389, 7.803, 20.875], [0.437, 9.554, 22.83], [7.314, 9.225, 19.26], [1.803, 9.553, 21.355], [10.496, 8.087, 15.105], [6.403, 0.792, 12.214], [7.052, 2.546, 21.374], [8.899, 7.77, 18.958], [5.641, 0.801, 20.885], [2.253, 4.538, 13.254], [3.307, 2.652, 19.361], [9.644, 4.297, 22.466], [7.41, 6.083, 19.213], [8.496, 9.55, 22.895], [9.161, 4.126, 19.002], [6.79, 5.13, 15.387], [8.163, 4.296, 21.087], [10.358, 2.566, 18.572], [7.052, 6.047, 21.373], [3.239, 9.551, 22.89], [8.498, 6.05, 22.895], [1.803, 2.552, 21.353], [4.64, 9.252, 18.612], [3.312, 7.754, 18.78], [10.077, 9.314, 18.24], [4.322, 7.776, 13.668], [7.055, 9.548, 21.369], [2.15, 9.609, 19.302], [10.496, 0.6, 16.344], [5.682, 2.546, 22.846], [5.636, 4.296, 20.887], [1.802, 6.053, 21.355], [2.918, 7.803, 21.071], [2.758, 7.755, 16.881], [8.166, 7.798, 21.082], [9.642, 7.799, 22.465], [4.075, 4.502, 19.248], [8.074, 4.138, 17.344], [5.638, 7.792, 20.887], [8.497, 2.546, 22.899], [9.644, 0.799, 22.464], [5.683, 6.044, 22.846], [4.208, 8.278, 15.58], [0.386, 4.301, 20.874], [3.726, 0.658, 18.958], [5.437, 1.064, 17.989], [9.909, 6.02, 18.598], [0.439, 2.552, 22.831], [0.558, 0.68, 18.241], [4.794, 6.31, 18.531], [4.385, 4.3, 22.468], [5.681, 9.548, 22.836], [9.377, 9.481, 16.17], [2.394, 0.983, 17.562], [2.92, 0.8, 21.069], [5.414, 3.963, 17.791], [4.385, 7.799, 22.468], [2.45, 5.894, 19.284], [5.767, 7.519, 16.477], [6.908, 2.299, 17.469], [2.916, 4.305, 21.071], [0.438, 6.05, 22.832], [6.364, 9.575, 17.491], [0.391, 0.806, 20.873], [4.386, 0.799, 22.466], [6.214, 2.477, 15.417], [7.994, 9.666, 14.771], [8.169, 0.798, 21.079], [6.47, 5.676, 17.413], [3.24, 2.551, 22.882], [3.24, 6.053, 22.887], [8.911, 3.438, 12.155], [0.257, 3.311, 9.326], [7.529, 7.288, 14.916], [0.827, 6.476, 16.767], [0.832, 5.862, 13.882], [8.508, 2.946, 14.521], [5.506, 2.696, 11.849], [3.764, 1.83, 15.61], [7.526, 2.704, 19.346], [0.15, 2.587, 15.309], [7.768, 0.983, 13.949], [8.146, 8.012, 17.092], [4.929, 9.998, 15.882], [7.799, 0.494, 17.065]]}, "structure_after_r2SCAN": {"cell_angstrom": [10.5, 10.5, 28.0], "elements": "O Si Si O O Si Si O O Si O O O O O O Si Si O O O O O Si O O O O O Si O O Si Si Si O O O O O Si O Si O O Si O Si O O O O O O Si Si Si O Si O Si O O O O O Si Si Si O O O O O O O Hf O O Hf Hf O Hf O Hf O O Hf O O O Hf O O Hf O Hf O O Hf O O O O Hf O O O Hf Hf O O O Hf O Hf O Hf O O O Hf O Hf O Hf O O O Hf O O Hf O O Hf O Hf O O O Hf O O Na Na Na Na O O In Na O Na In O O O", "tags": "01110110100100100000110011110000010110001101001101000110001101001101100012212112121121211212222111121122221221122221211121122112121112212211212211111111111111", "positions_angstrom": [[3.617, 1.126, 7.235], [10.414, 0.294, 11.408], [6.628, 10.026, 11.085], [7.439, 0.298, 9.837], [2.63, 7.328, 5.408], [7.981, 7.339, 12.045], [7.433, 3.324, 14.573], [6.095, 4.151, 5.645], [6.802, 6.544, 12.881], [1.507, 3.139, 6.031], [9.418, 0.23, 5.862], [2.107, 8.296, 9.921], [2.141, 4.634, 5.792], [0.182, 6.115, 5.854], [6.091, 2.862, 9.981], [10.441, 2.784, 5.698], [6.279, 2.517, 5.835], [1.749, 6.162, 6.184], [7.219, 9.412, 6.713], [8.988, 1.961, 7.785], [1.498, 0.589, 11.683], [9.315, 7.031, 12.959], [2.459, 2.173, 5.134], [8.832, 9.543, 6.814], [3.656, 2.171, 12.258], [5.13, 6.678, 10.998], [8.136, 6.722, 10.584], [1.306, 7.948, 12.534], [9.32, 8.074, 6.418], [2.61, 7.685, 8.504], [4.846, 8.746, 6.175], [6.202, 2.205, 7.434], [6.778, 5.261, 6.635], [5.211, 6.248, 12.562], [9.443, 6.507, 6.79], [9.918, 1.23, 10.119], [1.478, 3.235, 11.67], [1.699, 2.822, 7.626], [9.465, 6.393, 8.421], [7.808, 2.2, 5.383], [0.882, 8.038, 10.964], [5.194, 9.247, 10.734], [3.26, 8.761, 5.951], [0.264, 6.614, 10.582], [5.09, 1.649, 5.119], [9.194, 1.832, 6.16], [2.701, 1.759, 9.738], [0.386, 7.032, 13.539], [9.324, 9.931, 8.313], [9.362, 4.382, 10.268], [3.969, 6.852, 8.817], [2.619, 8.9, 7.429], [6.53, 4.688, 8.135], [9.541, 0.736, 12.637], [2.364, 1.904, 11.332], [3.077, 2.262, 8.262], [6.088, 8.315, 7.081], [6.265, 6.781, 6.591], [9.409, 5.904, 9.961], [4.541, 4.749, 12.646], [3.602, 1.123, 5.604], [7.111, 3.456, 12.987], [8.343, 5.433, 6.291], [1.749, 6.509, 7.792], [7.568, 8.894, 11.814], [10.323, 9.259, 10.89], [5.746, 3.326, 8.512], [8.793, 0.785, 9.024], [5.01, 7.794, 9.863], [5.972, 8.356, 8.714], [3.092, 10.142, 5.101], [4.138, 3.494, 8.362], [2.492, 3.217, 14.716], [0.76, 7.29, 20.721], [0.808, 9.041, 22.676], [7.664, 8.735, 19.115], [2.174, 9.04, 21.201], [10.752, 7.648, 15.031], [6.421, 0.662, 12.254], [7.423, 2.033, 21.22], [9.264, 7.301, 18.804], [6.012, 0.288, 20.731], [2.549, 4.185, 13.153], [3.604, 2.129, 19.216], [10.015, 3.784, 22.312], [7.785, 5.588, 19.078], [8.867, 9.037, 22.741], [9.519, 3.66, 18.849], [7.087, 4.726, 15.312], [8.534, 3.783, 20.933], [10.706, 2.099, 18.386], [7.423, 5.534, 21.219], [3.61, 9.038, 22.736], [8.869, 5.537, 22.741], [2.174, 2.039, 21.198], [4.994, 8.741, 18.466], [3.661, 7.249, 18.661], [10.406, 8.878, 18.122], [4.362, 7.134, 13.608], [7.426, 9.035, 21.215], [2.523, 9.09, 19.149], [10.861, 0.147, 16.198], [6.053, 2.033, 22.692], [6.008, 3.782, 20.733], [2.173, 5.54, 21.201], [3.289, 7.29, 20.917], [3.094, 7.257, 16.769], [8.538, 7.285, 20.928], [10.013, 7.286, 22.311], [4.389, 3.975, 19.086], [8.394, 3.669, 17.222], [6.009, 7.278, 20.732], [8.868, 2.033, 22.745], [10.015, 0.286, 22.31], [6.054, 5.531, 22.692], [4.514, 7.797, 15.475], [0.758, 3.788, 20.72], [4.078, 0.14, 18.812], [5.776, 0.577, 17.834], [10.261, 5.545, 18.416], [0.81, 2.039, 22.677], [0.922, 0.206, 18.075], [5.136, 5.789, 18.424], [4.756, 3.787, 22.313], [6.053, 9.035, 22.682], [9.652, 9.089, 16.045], [2.772, 0.473, 17.396], [3.292, 0.287, 20.915], [5.751, 3.45, 17.656], [4.756, 7.286, 22.313], [2.787, 5.384, 19.133], [6.078, 7.056, 16.374], [7.257, 1.82, 17.346], [3.288, 3.792, 20.917], [0.809, 5.537, 22.678], [6.699, 9.078, 17.349], [0.762, 0.293, 20.719], [4.758, 0.286, 22.312], [6.572, 2.038, 15.244], [8.289, 9.283, 14.637], [8.54, 0.285, 20.925], [6.793, 5.197, 17.318], [3.611, 2.038, 22.728], [3.611, 5.54, 22.733], [9.344, 3.236, 12.168], [0.329, 3.195, 9.367], [7.876, 6.818, 14.846], [1.174, 5.972, 16.549], [1.116, 5.58, 13.611], [8.904, 2.611, 14.565], [5.614, 2.696, 11.905], [4.118, 1.367, 15.566], [7.9, 2.188, 19.194], [0.486, 2.212, 15.301], [7.906, 0.645, 13.91], [8.476, 7.57, 16.954], [5.26, 9.517, 15.724], [8.145, 0.024, 16.934]]}, "run_times": ["melt and quench of 2 cells with the learned potential PET-MAD, 64 runs (158 atoms): 2,750 to 7,012 s each on 4 vCPUs (AMD EPYC, Intel Xeon).", "r²SCAN relaxation, 126 runs (158 atoms): 117 to 786 s each on 16 vCPUs (AMD EPYC, Intel Xeon).", "HSE06 single point, 4 runs (158 atoms): 365 to 646 s each on 16 vCPUs (AMD EPYC)."]}